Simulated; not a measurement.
{"formula": "LaYCu2Bi4", "space_group": "P4mm", "property": "orbital make-up of the electronic states", "method": {"name": "r²SCAN+rVV10, with Löwdin's projections of the states", "program": "our DFT code", "known_error": "In our tests on 61 crystals, our DFT code and VASP agreed within 0.05 eV on a centre and 1 point on a share nine times in ten, but another choice of orbitals often changes a share by 10 to 60% of itself, and typically moves a centre by 0.1 eV, or by 0.3 for an early metal's d and 0.7 for a metal's p."}, "notes": ["Our DFT code projects the states on free atoms' orbitals, made orthogonal by Löwdin's method, and our own script averages over energy, so counts and shares are approximate.", "A shell's centre is the mean energy of the middle 80% of its filled states, over all its element's atoms, and its marks are the means around their 10% and 90% points. Its count includes its share of the bonds, so a formally empty shell has one too.", "Energies are from the Fermi level, and states are counted down to −12 eV, or −17 for La 5d, Y 4d, Bi 6s and Bi 6p. A shell may have gaps between its marks, so its centre is a mean and needn't be a level. Weight in a distant band can pull a mark far out, and the centre too.", "Densities of states are of both spins, and are converged to about 5%, except beside narrow peaks and in dips. Those at the Fermi level are averaged over about 0.1 eV, so beside a steep edge they take in its tail.", "The rest of the states lies in shells that aren't named, such as most elements' outer s, or in no orbital, as between the atoms. Most metals' empty p shells aren't projected on, so their neighbours' counts and shares take in part of that weight.", "The d shells of La and Y are wide enough to take in part of the neighbours' states, so their weight in the filled states and at the Fermi level can be too high.", "The f shell of La is empty in the free atom, so its count is mixed in from other states, and its weight in the filled states and at the Fermi level depends much on the projection.", "These states are calculated without spin–orbit coupling, which would split Bi 6p."], "values": {"filled_shells": {"La 5d": {"electrons_per_atom": 2.3, "centre_eV": -2.56, "lower_mark_eV": null, "upper_mark_eV": -0.7}, "La 4f": {"electrons_per_atom": 0.2, "centre_eV": -1.55, "lower_mark_eV": -4.7, "upper_mark_eV": -0.2}, "Y 4d": {"electrons_per_atom": 2.1, "centre_eV": null, "lower_mark_eV": null, "upper_mark_eV": -0.7}, "Cu 3d": {"electrons_per_atom": 9.8, "centre_eV": -3.26, "lower_mark_eV": -4.0, "upper_mark_eV": -2.3}, "Bi 6s": {"electrons_per_atom": 1.7, "centre_eV": -11.21, "lower_mark_eV": -12.3, "upper_mark_eV": -6.9}, "Bi 6p": {"electrons_per_atom": 3.5, "centre_eV": -2.95, "lower_mark_eV": -5.5, "upper_mark_eV": -0.9}}, "states_at_the_fermi_level_per_eV_per_atom": 0.28, "mean_states_per_eV_per_atom_in_ranges_from_the_fermi_level": {"−1.5 to 0 eV": 0.45, "−0.3 to 0 eV": 0.27, "0 to 0.3 eV": 0.29, "0 to 1.5 eV": 0.39}, "shares_at_the_fermi_level_percent": {"Bi 6p": 60, "La 5d": 10, "Y 4d": 10, "Cu 3d": 5, "La 4f": 5, "Bi 6s": 4, "the rest": 6}, "states_at_the_fermi_level_per_eV_per_atom_of_its_element": {"La 5d": 0.22, "La 4f": 0.11, "Y 4d": 0.22, "Cu 3d": 0.059, "Bi 6s": 0.022, "Bi 6p": 0.34}}, "structure": {"cell": {"a": 4.52, "c": 9.919}, "sites": [["La", "1a", 0, 0, 0], ["Y", "1b", 0.5, 0.5, 0.4764], ["Cu", "2c", 0.5, 0, 0.2489], ["Bi", "1a", 0, 0, 0.4032], ["Bi", "1b", 0.5, 0.5, 0.0919], ["Bi", "2c", 0.5, 0, 0.7319]], "relaxed_in": "r²SCAN+rVV10", "starting_structure": "a calculated one from the Open Quantum Materials Database"}, "ground_state": {"method": "r²SCAN+rVV10", "program": "our DFT code", "energy_above_hull_meV_per_atom": 48, "magnetic_order": "none"}, "notes_on_the_results": {"notes": ["Part of Y 4d lies far down, among the s bands, which pull its lower mark down to −8.5 eV, and can pull its centre too, which comes out at −2.65 eV, so neither is given as a value.", "Part of La 5d lies far down, among the s bands, which pull its lower mark down to −8.4 eV, so that isn't given as a value.", "Within 1.5 eV of the Fermi level the density of states, per eV and atom and averaged over about 0.1 eV, is highest (1.37) at the upper end of that range. Within 1.5 eV of the Fermi level it is lowest (0.15) at +0.75 eV."]}, "run_times": {"this_property": ["Our DFT code, r²SCAN+rVV10 single point with density of states (8 atoms, 256 k-points, 1,575-point k-mesh for the density of states): 25 s on 16 vCPUs (AMD EPYC)."]}}